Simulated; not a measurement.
{"formula": "V3O2F6", "space_group": "P-1", "property": "orbital make-up of the electronic states", "method": {"name": "r²SCAN+U (U = 1 eV on V), with Löwdin's projections of the states", "program": "our DFT code", "known_error": "In our tests on eleven compounds of Cr to Ni, VASP's U, which acts on other orbitals than our DFT code's, gave the d states 1 to 9 points more of the valence edge, in one made the lowest empty state another band's, and moved the d states' centre up by up to 0.4 eV and the anion's p down by up to 0.6 in the five where those were compared, while another choice of orbitals often changes a share by 10 to 60% of itself."}, "notes": ["Our DFT code projects the states on free atoms' orbitals, made orthogonal by Löwdin's method, and our own script averages over energy, so counts and shares are approximate.", "A shell's centre is the mean energy of the middle 80% of its filled states, over all its element's atoms, and its marks are the means around their 10% and 90% points. Its count includes its share of the bonds, so a formally empty shell has one too.", "What a shell has below the lowest energy that is counted, as in the 2s bands of N, O and F, is left out, so its count can be short.", "Energies are from the valence-band top, and states are counted down to −12 eV. A shell may have gaps between its marks, so its centre is a mean and needn't be a level. Weight in a distant band can pull a mark far out, and the centre too.", "The U lowers the filled states of the shell that it acts on and raises the empty ones, so these figures depend on its size.", "The shares of the highest filled and the lowest empty state are means over any states that are degenerate with them. Those within 0.3 eV can differ, since a flatter band nearby can outweigh that state.", "The rest of the states lies in shells that aren't named, such as most elements' outer s, or in no orbital, as between the atoms. Most metals' empty p shells aren't projected on, so their neighbours' counts and shares take in part of that weight.", "The remaining notes are on the crystal's structure and ground state.", "In our tests on five chlorides and bromides, the gap in r²SCAN with a U was up to 1.5 eV too narrow. We have tested no fluoride, whose gap may be several eV too narrow.", "r²SCAN+U can choose the wrong magnetic order, or give one to a crystal that really has none."], "caution": "The crystal's structure or ground state is in some doubt; see the notes after the results.", "structure": {"cell": {"a": 5.065, "b": 7.076, "c": 7.453, "alpha": 101.43, "beta": 91.79, "gamma": 90.63}, "sites": [["V", "2i", 0.2076, 0.3426, 0.18], ["V", "2i", 0.242, 0.3246, 0.687], ["V", "2i", 0.2751, 0.8338, 0.6761], ["O", "2i", 0.1077, 0.5753, 0.6996], ["O", "2i", 0.3529, 0.063, 0.673], ["F", "2i", 0.041, 0.093, 0.1891], ["F", "2i", 0.0881, 0.7857, 0.4402], ["F", "2i", 0.0909, 0.3232, 0.9272], ["F", "2i", 0.4049, 0.3143, 0.4325], ["F", "2i", 0.4231, 0.5706, 0.1912], ["F", "2i", 0.4807, 0.8115, 0.8922]], "relaxed_in": "r²SCAN+U (U = 1 eV on V)", "starting_structure": "a calculated one from the Alexandria database"}, "values": {"filled_shells": {"V 3d": {"electrons_per_atom": 2.9, "centre_eV": -2.9, "lower_mark_eV": -6.6, "upper_mark_eV": -0.2}, "O 2p": {"electrons_per_atom": 4.8, "centre_eV": -3.86, "lower_mark_eV": -6.0, "upper_mark_eV": -2.7}, "F 2p": {"electrons_per_atom": 5.6, "centre_eV": -5.36, "lower_mark_eV": -6.9, "upper_mark_eV": -3.7}}, "shares_within_0.3_eV_of_the_valence_band_top_percent": {"V 3d": 81, "F 2p": 11, "O 2p": 8, "the rest": 1}, "shares_within_0.3_eV_of_the_conduction_band_bottom_percent": {"V 3d": 85, "O 2p": 8, "F 2p": 6, "the rest": 1}, "shares_of_the_highest_filled_state_percent": {"V 3d": 74, "O 2p": 15, "F 2p": 10, "the rest": 1}, "shares_of_the_lowest_empty_state_percent": {"V 3d": 88, "O 2p": 6, "F 2p": 5, "the rest": 1}}, "ground_state": {"method": "r²SCAN+U", "program": "our DFT code", "energy_above_hull_meV_per_atom": 65, "magnetic_order": "antiferromagnetic"}, "notes_on_the_results": {"notes": ["The remaining notes are on the crystal's structure and ground state.", "Another structure of this formula, one from Alexandria in space group P-1 too but with its atoms arranged differently, lies 40 meV per atom below the crystal.", "The electrons with a U may settle in several states, and this is the lowest that a search found in this cell."]}, "run_times": {"this_property": ["Our DFT code, r²SCAN+U single point with density of states (44 atoms, 90 k-points, 352-point k-mesh for the density of states, spin-polarised): 4.6 min on 16 vCPUs (AMD EPYC)."]}}